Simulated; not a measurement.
{"fragment": "MoH", "formula": "MoH", "face": "tetragonal MoSi₂(110)", "about": "Part of a network of reactions for the thermal atomic layer deposition of MoSi2 on itself. The slab was cut from the crystal at rev-vdW-DF2's lattice (a = 3.215, c = 7.867 Å), and is 6.8 Å thick, with its lowest 50% of atoms held and Mo and Si outermost. In rev-vdW-DF2 its surface energy is 8% above that of the lowest face that was tried, (112), at chemical potentials midway between those of the film's equilibria with its two neighbouring solids. In rev-vdW-DF2's tests of this slab with Cl, CO and an adatom, a finer k-mesh than the energies' moved an energy of adsorption by up to 0.005 eV (0.2%), a wider cell (where the site was the same) by 0.007 eV (0.3%), and more held layers by 0.04 eV (2.1%), where the percentages are of those energies' mean size. The film is taken to be this form of the crystal, though it may grow in another, or be amorphous.", "method": "Plane-wave PAW DFT. rev-vdW-DF2 made the structures and vibrations, from starts that learned potentials proposed, and r²SCAN+rVV10, optB88-vdW and RPBE are single points on those structures. optB88-vdW is close kin to rev-vdW-DF2, so their agreement shows little, and RPBE has no dispersion, so it binds large fragments too weakly. A star marks what is adsorbed. Each fragment is alone in its cell on a clean face, where a film that grows is crowded and rough. Energies are electronic, with no zero-point energy unless they say so. The slab is Mo28Si56, with its lowest 42 atoms held, in a cell of 1.25 nm² by 22.5 Å, with a dipole correction. Its k-mesh is 2×2 shifted for structures and 3×3 for energies, which are extrapolated from a Gaussian smearing of 0.2 eV. Each energy had a search for lower electronic states. rev-vdW-DF2's also tested for a magnet, and the other methods have spin only where it found one. Free molecules and solids were relaxed in rev-vdW-DF2 too, in cells and meshes of their own, and each method has one cutoff for them and the slab. Atoms count as bonded within 1.22 times the sum of their covalent radii plus 0.1 Å, and hollows of different stacking aren't told apart. Wavenumbers are with the slab held still, so by the reduced mass the stretch of a bond to one of its atoms is too low, by up to about half where that atom is much the lighter.", "search": "The learned potential PET-MAD relaxed 32 starts, which were made by docking it at random sites. It then tried 16 changes to the lowest. Another learned potential relaxed 48 more starts. DFT relaxed 4 of the proposed structures.", "known_errors": ["Against 9 binding energies of H, O and small molecules on Ru, Rh and Ir, derived from measurements, the mean absolute error was 0.33 eV (29% of the mean size) in rev-vdW-DF2, 0.49 (43%) in r²SCAN+rVV10, 0.33 (29%) in optB88-vdW and 0.29 (25%) in RPBE. In rev-vdW-DF2, all of them were too strong. RPBE's error is mostly that of NH₃ and two alkanes, which it binds too weakly or not at all. In rev-vdW-DF2, 7 differences between them of over 0.2 eV (0.61 on average) were 25% off, and 100% had the right sign. So rev-vdW-DF2 missed our pass mark (0.2 eV and 25%, with differences under 50% off and 85% right in sign). Trends between faces are barely tested. No measured case had a halogen, a precursor or a large ligand, or was on Mo or a compound.", "In all 26 whole reactions that were checked against tabulated enthalpies (of metal halides, carbonyls and RuO₄), all four methods put the way from the gaseous precursor to the film too far uphill, by a mean 1.6 to 1.9 eV a molecule (47% to 57% of the mean size). Their spread doesn't show this error, and how it's shared among the steps is unknown.", "A random 75 early fragments were searched again, about three times as hard and from another seed. In rev-vdW-DF2 that found a state over 0.1 eV lower (3% of a mean formation energy) in 6 of them, by at most 0.8 eV. The larger ones among them had had about 50 to 65 starts on PET-MAD, where later ones have 112."], "formation_energy_eV": {"reaction": "Mo(solid) + 0.5 H2(g) → MoH*", "rev-vdW-DF2": 1.35, "r²SCAN+rVV10": 1.39, "optB88-vdW": 1.29, "RPBE": 1.38, "range": "0.10 eV, 7% of their mean size (0.10 eV without RPBE)", "signs": "agree"}, "in_rev-vdW-DF2": {"bonded": "Mo to 2 Mo and 2 Si; H to 1 Mo", "bonds_to_the_slab_Å": {"Mo1–Si(s)": [2.31, 2.33], "Mo1–Mo(s)": [2.55, 3.01], "H2–Mo(s)": [1.87]}, "own_bonds_Å": {"Mo1–H2": 1.96}, "bader_charge_e": -0.41, "bader_charges_e": {"Mo1": 0.0, "H2": -0.41}, "work_function_eV": {"clean": 4.45, "with_it": 4.2}, "d_band_centre_of_the_bonded_atoms_when_clean_eV": -0.11, "largest_move_of_a_slab_atom_Å": 0.27, "wavenumbers_cm-1": "100 163 239 450 909 1293", "poses_and_their_eV_above_it_on_the_structures_mesh": [["Mo to 2 Mo and 2 Si; H to 1 Mo", 0.0], ["Mo to 2 Mo and 3 Si; H to 1 Si", 0.05], ["Mo to 2 Mo and 2 Si; H to 1 Mo", 0.08], ["Mo to 1 Mo and 3 Si", 0.23]], "structure_Å": "Mo1 0.00 0.00 1.66; H2 -1.88 -0.54 1.77; Si(s) -0.81 1.45 0.02; Si(s) 0.12 -1.53 -0.07; Mo(s) -2.37 -0.78 -0.02; Mo(s) 1.76 0.70 -0.04"}, "run_times": ["a search for a fragment's poses with the learned potential PET-MAD (86 atoms): 117 s on 16 vCPUs (Intel Xeon).", "relaxations with a learned potential, and not DFT (86 atoms): 7 s on one shared H100.", "rev-vdW-DF2 relaxation of a slab, 5 runs (84 to 86 atoms): 23 to 263 s each on 16 vCPUs (AMD EPYC, Intel Xeon).", "rev-vdW-DF2 single point on a slab, with a search for lower electronic states, 4 runs (84 to 86 atoms): 35 to 326 s each on 16 vCPUs (AMD EPYC, Intel Xeon).", "r²SCAN+rVV10 single point on a slab, with a search for lower electronic states, 2 runs (84 to 86 atoms): 190 to 251 s each on 16 vCPUs (Intel Xeon).", "optB88-vdW single point on a slab, with a search for lower electronic states, 2 runs (84 to 86 atoms): 62 to 63 s each on 16 vCPUs (AMD EPYC, Intel Xeon).", "RPBE single point on a slab, with a search for lower electronic states, 2 runs (84 to 86 atoms): 33 to 101 s each on 16 vCPUs (AMD EPYC, Intel Xeon).", "rev-vdW-DF2 force constants of an adsorbate by finite differences in the DFT code (86 atoms): 113 s on 16 vCPUs (AMD EPYC)."]}